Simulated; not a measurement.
{"formula": "K3Mn2SnBr9", "space_group": "P-3m1", "property": "altermagnetism and spin splitting", "method": {"name": "r²SCAN+U+rVV10 (U = 1.7 eV on Mn)", "program": "dft", "known_error": "Its classing of a given order agreed with a second analysis for all 137 antiferromagnets in our tests, so it is as sure as the calculated order and structure."}, "notes": ["In the calculated order, spins are opposed in all of the Mn–Mn pairs at 5.37 Å and in none at 7.64 Å. The real crystal's pattern can be another.", "The values leave out spin–orbit coupling.", "The remaining notes are on the crystal's structure and ground state.", "In our tests on five chlorides and bromides, the gap in r²SCAN with a U was up to 1.5 eV too narrow.", "r²SCAN+U+rVV10 can choose the wrong magnetic order, or give one to a crystal that really has none."], "caution": "The crystal's structure or ground state is in some doubt; see the notes after the results.", "values": {"is_altermagnet": false, "largest_spin_moment_within_a_sphere_μB": 4.49}, "structure": {"cell": {"a": 7.64, "c": 9.656}, "sites": [["K", "1a", 0, 0, 0], ["K", "2d", "1/3", "2/3", 0.2915], ["Mn", "2d", "1/3", "2/3", 0.841], ["Sn", "1b", 0, 0, 0.5], ["Br", "3e", 0.5, 0, 0], ["Br", "6i", 0.1705, 0.8295, 0.6854]], "relaxed_in": "r²SCAN+U+rVV10 (U = 1.7 eV on Mn)", "starting_structure": "a calculated one from the Alexandria database"}, "ground_state": {"method": "r²SCAN+U+rVV10", "program": "dft", "energy_above_hull_meV_per_atom": 79, "magnetic_order": "antiferromagnetic"}, "notes_on_the_results": {"notes": ["It isn't an altermagnet, since an inversion takes one spin's atoms to the other's, which makes the two spins' bands the same at every k-point. None of the orders that were searched is one.", "The remaining notes are on the crystal's structure and ground state.", "In rougher runs, whose k-points may differ, another magnetic order lies only 2.3 meV per Mn above the one that is given, and has a gap in r²SCAN+U+rVV10 that is about 0.4 eV narrower."]}}